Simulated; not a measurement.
{"formula": "KSF5", "space_group": "Cc", "property": "refractive index and optical absorption", "method": {"name": "r²SCAN by independent particles, moved to HSE06's gap, without excitons, local fields, phonons or spin–orbit coupling", "program": "dft", "known_error": "In our tests on 54 crystals with direct gaps over 1.2 eV, it missed the refractive index measured below the gap by 3% on average, while Abbe numbers were about a quarter too high, and absorption near the edge was often only half the measured."}, "notes": ["The onsets rest on HSE06's gap, which is too narrow in such halides, and leave out excitons, which lower a real edge and so take back part of that error. In our tests on five, that gap lay from 1.5 eV under the measured edge of absorption to 0.3 above it.", "Coordinates of k are in the reciprocal axes of the conventional cell.", "The remaining notes are on the crystal's structure and ground state.", "The gap of a halide in r²SCAN is typically 25 to 35% too narrow, by our tests."], "caution": "The crystal's structure or ground state is in some doubt; see the notes after the results.", "values": {"refractive_index_at_long_wavelengths": 1.48, "electronic_permittivity": 2.2, "refractive_index_at_589_nm": 1.5, "refractive_index_at_589_nm_by_polarisation": {"at 32° from c": 1.4, "along b": 1.54, "at 48° from a": 1.54}, "birefringence_at_long_wavelengths": 0.13, "birefringence_at_589_nm": 0.137, "abbe_number": 58, "onset_of_direct_absorption_at_1_per_μm_eV": 7.32, "onset_above_band_gap_eV": 0.08, "onset_of_direct_absorption_at_10_per_μm_eV": 7.33, "direct_absorption_at_589_nm_per_μm": 0, "efficiency_of_an_ideal_solar_cell_0.5_μm_thick_by_direct_absorption_percent": 0.0}, "structure": {"cell": {"a": 8.011, "b": 6.029, "c": 9.327, "beta": 106.54}, "sites": [["K", "4a", 0, 0.0479, 0], ["S", "4a", 0.0089, 0.4971, 0.2424], ["F", "4a", 0.0818, 0.2296, 0.299], ["F", "4a", 0.1734, 0.3912, 0.8914], ["F", "4a", 0.3237, 0.1208, 0.6171], ["F", "4a", 0.402, 0.0214, 0.8614], ["F", "4a", 0.4157, 0.263, 0.2055]], "relaxed_in": "r²SCAN", "starting_structure": "a calculated one from the Alexandria database"}, "ground_state": {"method": "r²SCAN", "program": "dft", "energy_above_hull_meV_per_atom": 9, "magnetic_order": "none"}, "notes_on_the_results": {"notes": ["Every transition is moved up by 1.22 eV, which makes the least direct gap 7.32 eV, as in HSE06. The band gap in HSE06 is 7.24 eV, and without phonons nothing is absorbed between the two.", "The transition across r²SCAN's least direct gap, at the zone-boundary point k = (1, 0, 0), is weak: its Kane energy 2|p|²/m is 0.85 eV, as a mean over polarisations. Several states lie at each end, and the Kane energy is summed over those at one end. The first transition at that point whose mean Kane energy is 1 eV or more lies 0.85 eV higher. But absorption is strong just above that gap, so the transition across the least direct gap doesn't describe the edge.", "Up to 14 eV, the mean ε₂, smoothed by 0.1 eV, has 5 peaks, of which the lowest in energy and the most prominent are 1.6 at 7.5 eV, 5.7 at 8.2 eV, 1.3 at 9.8 eV and 4.3 at 12.3 eV.", "The remaining notes are on the crystal's structure and ground state.", "The crystal lies 9 meV per atom above another structure of this formula, one built by analogy with a form of RbSF₅, in space group Pnma."]}, "run_times": {"this_property": ["HSE06 single point with band energies (14 atoms, 30 k-points, bands at 6 k-points): 17 s on 16 vCPUs (Intel Xeon).", "r²SCAN single point with independent-particle optics (14 atoms, 72 k-points, 36-point k-mesh for the optics, 99 bands, k·p interpolation between the k-points): 57 s on 4 vCPUs (Intel Xeon).", "r²SCAN single point with independent-particle optics (14 atoms, 72 k-points, 1 k-point for the optics, 31 empty bands): 34 s on 4 vCPUs (Intel Xeon).", "Together these used 11 vCPU-minutes."]}}